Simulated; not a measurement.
{"formula": "Ba3Sb2F", "space_group": "Cmcm", "property": "Mössbauer parameters", "of": {"nucleus": "121Sb"}, "method": {"name": "r²SCAN+rVV10", "program": "dft", "known_error": "In our tests its isomer shifts missed 16 measured ones by 0.5 mm/s on average, and its quadrupole couplings missed 83 measured ones of various elements, three of them Sb's, by 10% in the median."}, "notes": ["The parameters are for atoms at rest. Velocities are for the γ ray of 37.13 keV. The coupling is eQVzz, for the ground level's tabulated quadrupole moment Q of −543 mb (Stone, IAEA, INDC(NDS)-0833, 2021). A site's number counts its element's sites in the structure's order.", "The isomer shift is against InSb, from the density at the nucleus by a straight line that is fitted to the measured shifts of 16 sites. In our tests that line put InSb itself at +0.47 mm/s, and not at zero. How well it ranks similar crystals hasn't been tested.", "Spin–orbit coupling is left out, which can move the gradients at and beside Sb. In our tests it moved some heavy elements' by next to nothing, and Bi's in Bi₂Se₃ by over half."], "values": {"sites": {"Sb1": {"isomer_shift_mm_per_s": 0.03, "quadrupole_coupling_mm_per_s": -17.99, "Vzz_1e21_V_per_m2": 41.0, "asymmetry": 0.11, "Vzz_axis": "along c (towards a neighbouring Sb)"}, "Sb2": {"isomer_shift_mm_per_s": 0.95, "quadrupole_coupling_mm_per_s": 4.25, "Vzz_1e21_V_per_m2": -9.69, "asymmetry": 0.77, "Vzz_axis": "along b"}}, "mean_isomer_shift_mm_per_s": 0.49}, "structure": {"cell": {"a": 4.586, "b": 24.308, "c": 7.396}, "sites": [["Ba", "4c", 0, 0.2143, 0.25], ["Ba", "8f", 0, 0.4137, 0.0159], ["Sb", "4c", 0, 0.0082, 0.25], ["Sb", "4c", 0, 0.8237, 0.25], ["F", "4c", 0, 0.6555, 0.25]], "relaxed_in": "r²SCAN+rVV10", "starting_structure": "a calculated one from the Alexandria database"}, "ground_state": {"method": "r²SCAN+rVV10", "program": "dft", "energy_above_hull_meV_per_atom": 65, "magnetic_order": "none"}, "notes_on_the_results": {"notes": ["By Löwdin's projections, Sb1's valence shell holds 1.58 s and 3.70 p electrons, of which the p orbital along the axis of Vzz holds 0.98 electrons, and the two across it 1.36 each on average; Sb2's valence shell holds 1.55 s and 3.96 p electrons, of which the p orbital along the axis of Vzz holds 1.37 electrons, and the two across it 1.30 each on average. These counts move charge from anions to cations, so they compare only between sites with like neighbours, and to about 0.03 electron. In our tests such counts followed large changes of a gradient, but not always those of about 10%. In a few test crystals an s electron was worth about −19 mm/s of shift, and a p electron +1."]}, "run_times": {"this_property": ["r²SCAN+rVV10 single point with electric field gradients, 2 runs (12 atoms): 15 s (450 k-points) and 18 s (288 k-points) on 16 vCPUs.", "r²SCAN+rVV10 single point (12 atoms, 288 k-points): 17 s on 16 vCPUs (AMD EPYC).", "Together these used 13 vCPU-minutes."]}}